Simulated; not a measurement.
{"formula": "ZrCoGa", "space_group": "P-62m", "property": "electric field gradients and quadrupole couplings", "method": {"name": "r²SCAN", "program": "dft", "known_error": "In our tests on 74 crystals, none a known magnet or with a U, 83 quadrupole couplings lay typically 10% from the measured ones, but small ones can be far off, and in four salts with nearly degenerate d orbitals Fe's Mössbauer splittings were mostly 1.6 to 3 times too large."}, "notes": ["The gradients are for atoms at rest. Vzz is the tensor's principal value of largest size. A coupling is the size of eQVzz/h, for the isotope's tabulated quadrupole moment Q (Stone, IAEA, INDC(NDS)-0833, 2021). A site's number counts its element's sites in the structure's order.", "The remaining notes are on the crystal's structure and ground state.", "r²SCAN puts the magnetic metals Cr, Fe and Co too low in energy beside many of their compounds, so one that has been made can seem unstable, most of all where that element is among its competing phases.", "r²SCAN can give a metal moments that are too large, or that the real one lacks, and can choose the wrong order."], "caution": "Some of these results are doubtful; see the notes after them.", "values": {"sites": {"Zr": {"Vzz_1e21_V_per_m2": 3.02, "asymmetry": 0.29, "isotope": "91Zr", "quadrupole_coupling_size_MHz": 12.8, "highest_NQR_line_MHz": 3.79}, "Co1": {"Vzz_1e21_V_per_m2": 11.9, "asymmetry": 0.0, "isotope": "59Co", "quadrupole_coupling_size_MHz": 120, "highest_NQR_line_MHz": 25.8}, "Co2": {"Vzz_1e21_V_per_m2": 9.17, "asymmetry": 0.0, "isotope": "59Co", "quadrupole_coupling_size_MHz": 93.1, "highest_NQR_line_MHz": 20.0}, "Ga": {"Vzz_1e21_V_per_m2": 3.7, "asymmetry": 0.32, "Vzz_axis": "along c", "isotope": "69Ga", "quadrupole_coupling_size_MHz": 15.3, "highest_NQR_line_MHz": 7.78}}}, "structure": {"cell": {"a": 7.005, "c": 3.278}, "sites": [["Zr", "3f", 0.4, 0, 0], ["Co", "1a", 0, 0, 0], ["Co", "2d", "1/3", "2/3", 0.5], ["Ga", "3g", 0.735, 0, 0.5]], "relaxed_in": "r²SCAN", "starting_structure": "a calculated one from the Materials Project"}, "ground_state": {"method": "r²SCAN", "program": "dft", "energy_above_hull_meV_per_atom": 5, "magnetic_order": "ferrimagnetic", "kind_of_order_is_decided_in_this_method": false}, "notes_on_the_results": {"notes": ["By Löwdin's projections, Ga's p orbital along the axis of Vzz holds 0.80 electrons, and the two across it 0.89 each on average. These counts move charge from anions to cations, so they compare only between sites with like neighbours, and to about 0.03 electron. So small an imbalance says little about the gradient.", "At Zr, Co1 and Co2, a coarser mesh of k-points may change the gradient by up to a quarter, or by 0.04 × 10²¹ V/m² where it is small.", "The gradients are those of the magnetic state, whose order, uneven filling of the orbitals or slight distortion can give a site a gradient or an asymmetry that the structure's symmetry forbids. Where it makes a site's atoms differ, the largest is given. Vzz runs from +8.87 to +9.17 at Co2. An NQR line leaves out the hyperfine field of that order, which would split it.", "The remaining notes are on the crystal's structure and ground state.", "The magnetic order is undecided, since most of the net moment is that of Co spins, alone or in chains or layers, on which the other spins' couplings largely cancel, and no order was obtained that differs only in that these alternate."]}, "run_times": {"this_property": ["r²SCAN single point with electric field gradients, 2 runs (9 atoms, spin-polarised): 33 s (1,539 k-points) and 69 s (3,600 k-points) on 16 vCPUs (AMD EPYC).", "r²SCAN single point (9 atoms, 720 k-points, spin-polarised): 36 s on 16 vCPUs (AMD EPYC).", "Together these used 37 vCPU-minutes."]}}